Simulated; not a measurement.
{"formula": "Tl2GeSe3", "space_group": "P-1", "property": "point defect", "of": {"defect": "Sb on Ge's site"}, "method": {"name": "HSE06 supercell at one k-point, with the atoms held where r²SCAN+rVV10 left them after a search in PBEsol, and corrected for its size", "program": "VASP 6.6.1, with our DFT code for the band gap and the permittivities, and pydefect 0.10.1 for the correction"}, "notes": ["Charges from +1 to −1 were calculated, in a supercell of 48 atoms whose images lie 11.2 Å apart. There, at one mean-value k-point, away from Γ, VASP relaxed 13 defect structures with PBEsol, and then, with r²SCAN+rVV10, the best at each charge that the defect held. A relaxation stops, often at its first step in the second functional, once it is predicted to gain under 4 meV more in the first or 8 meV in the second, and that gain is counted. One that runs out of steps may have up to 50 meV left. The size correction (after Kumagai and Oba) uses a static permittivity of 15 to 28 by axis.", "Only the nearest neighbours are listed, so longer bonds may be left out.", "The remaining notes are on the crystal's structure and ground state.", "The gap in r²SCAN+rVV10 is typically 20 to 30% too narrow, by our tests."], "caution": "Some of these results are doubtful; see the notes after them.", "structure": {"cell": {"a": 6.893, "b": 6.885, "c": 8.728, "alpha": 91.09, "beta": 110.97, "gamma": 113.61}, "sites": [["Tl", "2i", 0.1126, 0.4422, 0.3322], ["Tl", "2i", 0.2503, 0.1778, 0.8938], ["Ge", "2i", 0.4318, 0.0483, 0.3126], ["Se", "2i", 0.2245, 0.9656, 0.4932], ["Se", "2i", 0.2357, 0.7755, 0.0794], ["Se", "2i", 0.4842, 0.6025, 0.7353]], "relaxed_in": "r²SCAN+rVV10", "starting_structure": "a calculated one from the Materials Project"}, "values": {"host_band_gap_eV": 1.6, "stable_charges": [1, -1], "transition_levels": [{"charges": "+1/-1", "above_valence_band_eV": 0.73, "below_conduction_band_eV": 0.87}]}, "ground_state": {"method": "r²SCAN+rVV10", "program": "our DFT code", "energy_above_hull_meV_per_atom": 0, "magnetic_order": "none"}, "notes_on_the_results": {"notes": ["VASP then ran HSE06 on four of the defect's structures and on the perfect cell, with the atoms held. Those are the states that were stable in r²SCAN or might become so, and the hybrid hasn't tested any other charge. The valence-band top is the perfect cell's highest level, moved by r²SCAN's step from its k-point to the true top, and the gap of 1.6 eV is HSE06's by our DFT code. These values leave out spin–orbit coupling, which narrows the ground state's gap by 0.04 eV.", "As the Fermi level rises through the gap, the defect's charge goes from +1 to −1. (+1/−1) lies 0.73 eV above the valence-band top and 0.87 eV below the conduction-band bottom. It takes more than one electron at once (negative U), and there the charge 0 lies 0.31 eV higher.", "Counting from the valence-band top, the study from r²SCAN+rVV10's energies, in the same gap, has (+1/−1) at 0.57 eV.", "At a charge of +1, it has 4 Se at 2.45 to 2.57 Å, where Ge had 4 Se at 2.31 to 2.42 Å. At a charge of −1, it has 3 Se at 2.54 to 2.70 Å, where Ge had 4 Se at 2.31 to 2.42 Å (of which 1 Se is now 4.47 Å away), and lies 1.7 Å off the site, and 2 Tl atoms have moved 0.9 to 1.1 Å off their sites.", "At a charge of −1 at least one starting structure didn't settle, or rearranged the whole cell, and is left out."], "on_the_method": {"known_error": "Twenty donors' levels were 0.13 eV from measured ones on average, but the eight deeper than 0.1 eV were 0.3 off and the worst 1.2."}}, "run_times": {"this_property": ["Our DFT code, r²SCAN single point (12 atoms, 36 k-points): 15 s on 4 vCPUs (AMD EPYC).", "Our DFT code, r²SCAN single point (12 atoms, 120 k-points): 12 s on 16 vCPUs (AMD EPYC).", "Our DFT code, r²SCAN single point with band energies, 3 runs (12 atoms, 36 k-points): from 11 s (bands at 75 k-points) to 15 s (bands at 106 k-points) on 16 vCPUs (AMD EPYC), summing to 39 s.", "Our DFT code, HSE06 single point with band energies (12 atoms, 48 k-points, bands at 5 k-points): 2.6 min on 32 vCPUs (Intel Xeon).", "Our DFT code, r²SCAN single point with band energies (12 atoms, 60 k-points, bands at 4 k-points): 34 s on 4 vCPUs (Intel Xeon).", "Our DFT code, r²SCAN DFPT Γ-point phonons, permittivity and Born charges with their ground state (12 atoms, 80 k-points, 180-point k-mesh for the density and further k-points of its own for the field's response): 2.4 min on 16 vCPUs (AMD EPYC).", "Our DFT code, r²SCAN DFPT Γ-point phonons with their ground state (12 atoms, 280 k-points): 3.2 min on 16 vCPUs (AMD EPYC).", "pydefect, finite-size charge corrections, 16 runs: 2 to 3 s each on 4 vCPUs, summing to 41 s.", "Its runs, timed or not, include those on the perfect crystal, and the semilocal search for the defect's structures."]}}